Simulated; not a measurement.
{"formula": "ScPd6In", "space_group": "P4/mmm", "property": "orbital make-up of the electronic states", "method": {"name": "r²SCAN, with Löwdin's projections of the states", "program": "our DFT code", "known_error": "In our tests on 61 crystals, our DFT code and VASP agreed within 0.05 eV on a centre and 1 point on a share nine times in ten, but another choice of orbitals often changes a share by 10 to 60% of itself, and typically moves a centre by 0.1 eV, or by 0.3 for an early metal's d and 0.7 for a metal's p."}, "notes": ["Our DFT code projects the states on free atoms' orbitals, made orthogonal by Löwdin's method, and our own script averages over energy, so counts and shares are approximate.", "A shell's centre is the mean energy of the middle 80% of its filled states, over all its element's atoms, and its marks are the means around their 10% and 90% points. Its count includes its share of the bonds, so a formally empty shell has one too.", "Energies are from the Fermi level, and states are counted down to −12 eV, or −17 for Sc 3d, In 5s and In 5p. A shell may have gaps between its marks, so its centre is a mean and needn't be a level. Weight in a distant band can pull a mark far out, and the centre too.", "Densities of states are of both spins, and are converged to about 5%, except beside narrow peaks and in dips. Those at the Fermi level are averaged over about 0.1 eV, so beside a steep edge they take in its tail.", "The rest of the states lies in shells that aren't named, such as most elements' outer s, or in no orbital, as between the atoms. Most metals' empty p shells aren't projected on, so their neighbours' counts and shares take in part of that weight.", "The d shell of Sc is wide enough to take in part of the neighbours' states, so its weight in the filled states and at the Fermi level can be too high.", "These states are calculated without spin–orbit coupling, which would split In 5p."], "structure": {"cell": {"a": 3.975, "c": 8.021}, "sites": [["Sc", "1a", 0, 0, 0], ["Pd", "1c", 0.5, 0.5, 0], ["Pd", "1d", 0.5, 0.5, 0.5], ["Pd", "4i", 0, 0.5, 0.2474], ["In", "1b", 0, 0, 0.5]], "relaxed_in": "r²SCAN", "starting_structure": "a calculated one from the Alexandria database"}, "values": {"filled_shells": {"Sc 3d": {"electrons_per_atom": 1.7, "centre_eV": -2.42, "lower_mark_eV": -4.4, "upper_mark_eV": -0.4}, "Pd 4d": {"electrons_per_atom": 9.3, "centre_eV": -2.57, "lower_mark_eV": -4.3, "upper_mark_eV": -0.8}, "In 5s": {"electrons_per_atom": 1.2, "centre_eV": -5.53, "lower_mark_eV": -7.8, "upper_mark_eV": -0.4}, "In 5p": {"electrons_per_atom": 1.9, "centre_eV": -3.67, "lower_mark_eV": -5.5, "upper_mark_eV": -1.1}}, "states_at_the_fermi_level_per_eV_per_atom": 0.68, "mean_states_per_eV_per_atom_in_ranges_from_the_fermi_level": {"−1.5 to 0 eV": 1.24, "−0.3 to 0 eV": 1.04, "0 to 0.3 eV": 0.37, "0 to 1.5 eV": 0.21}, "shares_at_the_fermi_level_percent": {"Pd 4d": 70, "Sc 3d": 8, "In 5s": 4, "In 5p": 3, "the rest": 15}, "states_at_the_fermi_level_per_eV_per_atom_of_its_element": {"Sc 3d": 0.41, "Pd 4d": 0.64, "In 5s": 0.23, "In 5p": 0.17}}, "ground_state": {"method": "r²SCAN", "program": "our DFT code", "energy_above_hull_meV_per_atom": 7, "magnetic_order": "none"}, "notes_on_the_results": {"notes": ["Within 1.5 eV of the Fermi level the density of states, per eV and atom and averaged over about 0.1 eV, is highest (2.27) at the lower end of that range. Within 1.5 eV of the Fermi level it is lowest (0.13) at +0.70 eV."]}, "run_times": {"this_property": ["Our DFT code, r²SCAN single point with density of states (8 atoms, 405 k-points, 2,312-point k-mesh for the density of states): 11 s on 16 vCPUs (AMD EPYC)."]}}